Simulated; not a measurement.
{"formula": "TlMnF4", "space_group": "C2/c", "property": "dielectric response", "method": {"name": "r²SCAN+U (U = 1.7 eV on Mn) finite displacements for the vibrations and the Born charges, by forces and Berry phases, and HSE06 perturbation theory for the electronic permittivity, at 0 K, in its magnetic order", "program": "dft", "known_error": "In our tests of this method on magnetic insulators in which HSE06 gave a value, most of them with a U, the electronic permittivity was typically 5% from the measured one (12 crystals, whose mean errors reached 10%), and the static one typically 7% (15, many measured at room temperature, whose mean errors reached 21%)."}, "notes": ["The indices and the reflectance, at normal incidence, hold well below the gap and above the vibrations, and the polarisability is by Clausius and Mossotti's relation. A single permittivity is a mean over directions, and the single index and the reflectance follow from the mean electronic permittivity. The principal indices are listed lowest first, and the birefringence is their spread.", "Tensors have x along a and y in the plane of a and b, and a Born tensor is that of the atom at its site's listed position, with a row for each direction of the field. An element's sites are numbered in the structure's order.", "The listed frequencies are harmonic, at Γ and transverse, with each degenerate set given once. Stability away from Γ wasn't calculated.", "The values leave out spin–orbit coupling.", "The remaining notes are on the crystal's structure and ground state.", "In our tests on five chlorides and bromides, the gap in r²SCAN with a U was up to 1.5 eV too narrow. We have tested no fluoride, whose gap may be several eV too narrow.", "r²SCAN+U can choose the wrong magnetic order, or give one to a crystal that really has none."], "caution": "Some of these results are doubtful; see the notes after them.", "values": {"static_permittivity": 14.0, "electronic_permittivity": 3.02, "ionic_permittivity": 10.9, "refractive_index": 1.74, "principal_refractive_indices": [1.734, 1.737, 1.742], "birefringence": 0.008, "reflectance_below_the_gap": 0.073, "electronic_polarisability_Å3_per_formula_unit": 8.71, "static_permittivity_tensor": [[12.7, 0, -2.8], [0, 11.0, 0], [-2.8, 0, 18.2]], "electronic_permittivity_tensor": [[3.02, 0, 0], [0, 3.01, 0], [0, 0, 3.03]], "born_charges_e": [{"site": "Tl", "mean": 1.8, "tensor": [[1.89, 0, 0.01], [0, 1.86, 0], [0.11, 0, 1.64]]}, {"site": "Mn", "mean": 3.32, "tensor": [[3.62, -0.1, 0.26], [-0.13, 2.93, 0.38], [0.2, 0.14, 3.42]]}, {"site": "F1", "mean": -1.33, "tensor": [[-1.94, 0.4, -0.17], [0.42, -1.17, 0.26], [-0.15, 0.3, -0.89]]}, {"site": "F2", "mean": -1.23, "tensor": [[-0.82, 0.14, 0.03], [0.09, -1.23, -0.66], [0, -0.56, -1.64]]}], "infrared_active_frequencies_cm-1": [37, 63, 73, 142, 155, 171, 184, 187, 235, 243, 259, 264, 309, 310, 538, 543, 574, 589], "permittivity_that_each_adds": [4.53, 1.65, 2.41, 0.0, 0.0, 0.01, 0.0, 0.15, 0.81, 0.54, 0.0, 0.01, 0.03, 0.04, 0.26, 0.1, 0.35, 0.04], "other_optical_frequencies_cm-1": [29, 52, 59, 84, 98, 115, 154, 169, 218, 275, 276, 385, 405, 527, 543], "highest_polar_longitudinal_frequency_cm-1": 674}, "structure": {"cell": {"a": 13.368, "b": 5.402, "c": 5.414, "beta": 111.93}, "sites": [["Tl", "4e", 0, 0.229, 0.25], ["Mn", "4c", 0.25, 0.25, 0], ["F", "8f", 0.1098, 0.3537, 0.9089], ["F", "8f", 0.2082, 0.0686, 0.6826]], "relaxed_in": "r²SCAN+U (U = 1.7 eV on Mn)", "starting_structure": "a calculated one from the Materials Project"}, "ground_state": {"method": "r²SCAN+U", "program": "dft", "energy_above_hull_meV_per_atom": 0, "magnetic_order": "ferromagnetic", "kind_of_order_is_decided_in_this_method": false}, "notes_on_the_results": {"notes": ["Perturbation theory here doesn't take r²SCAN with spin, so the electronic permittivity is HSE06's, on the same structure. The field's k-mesh was a little too coarse. So HSE06's response is corrected by half of the change that PBEsol+U shows from that mesh to a converged one, since HSE06's electronic permittivity changed by about that share in our tests. Uncorrected, the mean electronic permittivity is 3.00.", "Of the 10.9 that the ions add to the mean permittivity, 4.53 comes from the vibration at 37 cm⁻¹ (kinetic energy 39% Tl, 37% F and 25% Mn), 2.41 from that at 73 cm⁻¹ (44% F, 38% Tl and 18% Mn) and 1.65 from that at 63 cm⁻¹ (38% Tl, 36% F and 26% Mn). The polar vibrations' mean frequency, weighted by what each adds and taken over inverse squares, is 51 cm⁻¹.", "The lowest optical vibration's kinetic energy is 98% Tl, and the highest one's 58% F and 42% Mn.", "The structure's symmetry forbids piezoelectricity.", "For comparison, the crystal was relaxed again and calculated wholly in PBEsol, with a U of 3.9 eV on Mn. Its volume there is 0.3% larger. Its gap on the k-mesh is then 2.00 eV. That gives a mean electronic permittivity of 3.49 and a static one of 13.8, with the lowest vibration at 28 cm⁻¹. That relaxation, and any run in PBEsol with phonons or Berry phases, count in this record's times, but not in its values.", "The remaining notes are on the crystal's structure and ground state.", "The magnetic order is undecided, since the lowest states are too close to rank with confidence.", "The gap depends on the order: in r²SCAN+U and on the same k-points, another state, with opposed spins and no net moment, has a gap that is 0.13 eV wider."]}, "run_times": {"this_property": ["r²SCAN+U finite-difference Γ-point phonons with their ground state (12 atoms, 75 k-points, spin-polarised): 11 min on 4 vCPUs (AMD EPYC 9R45).", "r²SCAN+U single point with Berry-phase polarisation, 10 runs (12 atoms, 6×6×6 k-mesh, spin-polarised): 1.8 to 10 min each on 4 vCPUs, summing to 50 min.", "r²SCAN+U single point with Berry-phase polarisation, 9 runs (12 atoms, 6×6×6 k-mesh, spin-polarised): 51 s to 1.9 min each on 16 vCPUs, summing to 11 min.", "HSE06 single point (12 atoms, 30 k-points, spin-polarised): 57 s on 16 vCPUs (AMD EPYC).", "HSE06 DFPT permittivity and Born charges with their ground state (12 atoms, 30 k-points, spin-polarised): 14 min on 16 vCPUs (Intel Xeon).", "PBEsol+U single point, 7 runs (12 atoms, spin-polarised): from 4 s (32 k-points, light settings) to 20 s (60 k-points) on 4 vCPUs, summing to 72 s.", "PBEsol+U search for the lowest filling of the orbitals, 3 runs (12 atoms, 16 k-points, spin-polarised, light settings): 3 to 5 s each on 4 vCPUs, summing to 12 s.", "PBEsol+U single point with band energies, 3 runs (12 atoms, spin-polarised): from 22 s (200 k-points, bands at 45 k-points) to 34 s (243 k-points, bands at 118 k-points) on 4 vCPUs (Intel Xeon 6975P-C), summing to 84 s.", "PBEsol+U single point with band energies (12 atoms, 200 k-points, bands at 30 k-points, spin-polarised): 3 s on one H100 GPU.", "PBEsol+U single point with band energies, 2 runs (12 atoms, 243 k-points, spin-polarised): 12 s (bands at 34 k-points) and 18 s (bands at 51 k-points) on 16 vCPUs.", "PBEsol+U DFPT permittivity and Born charges with their ground state (12 atoms, 30 k-points, spin-polarised): 98 s on 4 vCPUs (Intel Xeon 6975P-C).", "PBEsol+U DFPT permittivity and Born charges with their ground state (12 atoms, 75 k-points, 144-point k-mesh for the field's response in a reduced basis, 288-point k-mesh for the sum of the electric susceptibility, spin-polarised): 91 s on 16 vCPUs (AMD EPYC).", "PBEsol+U relaxation, 2 runs (12 atoms, spin-polarised): 10 s (60 k-points, 8 steps) and 11 s (243 k-points, 2 steps) on 16 vCPUs (Intel Xeon).", "PBEsol+U DFPT Γ-point phonons, permittivity and Born charges with their ground state (12 atoms, 100 k-points, 120-point k-mesh for the field's response in a reduced basis, 504-point k-mesh for the sum of the electric susceptibility, spin-polarised): 2.4 min on one H100 GPU.", "Together these used 12 vCPU-hours and 2.4 min of an H100."]}}